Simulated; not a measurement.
{"step": "IrCp(CO)2* → Ir(CO)2* + (Cp)*", "covered_by": "O*, 12 in the cell, or 7.4 a nm²", "abbreviations": {"Cp": "cyclopentadienyl, C5H5"}, "face": "Ir(111)", "about": "Part of a network of reactions for the thermal atomic layer deposition of Ir on itself. The slab was cut from the crystal at rev-vdW-DF2's lattice (a = 3.859 Å), and is 11.1 Å thick, with its lowest 67% of atoms held. In rev-vdW-DF2's tests of this slab with Cl, CO and an adatom, a finer k-mesh than the energies' moved an energy of adsorption by up to 0.02 eV (1.0%), a wider cell (where the site was the same) by 0.05 eV (2.3%), and more held layers by 0.06 eV (2.9%), where the percentages are of those energies' mean size.", "method": "Plane-wave PAW DFT in our DFT code. rev-vdW-DF2 made the structures and vibrations, from starts that learned potentials proposed, and r²SCAN+rVV10, optB88-vdW and RPBE are single points on those structures. optB88-vdW is close kin to rev-vdW-DF2, so their agreement shows little. RPBE has no dispersion, so it binds large fragments too weakly, to the slab and to each other. A star marks what is adsorbed. Energies are electronic, with no zero-point energy unless they say so. PET-MAD ran with D3 dispersion. The slab is Ir150, with its lowest 100 atoms held, in a cell of 1.61 nm² by 32.5 Å, with a dipole correction. Its k-mesh is 2×2 shifted for structures and 3×3 shifted for energies, which are extrapolated from a Gaussian smearing of 0.2 eV. Each energy had a search for lower electronic states. rev-vdW-DF2's also tested for a magnet, and the other methods have spin only where it found one. In a bond or a structure the slab's atoms are marked (s) and the layer's (l), and z is from the slab's highest atom under the layer alone. Atoms count as bonded within 1.22 times the sum of their covalent radii plus 0.1 Å, and hollows of different stacking aren't told apart. Wavenumbers are with the slab held still, so by the reduced mass the stretch of a bond to one of its atoms is too low, by up to about half where that atom is much the lighter. The layer is held still too, so the stretch of a heavy atom's bond to one of its light atoms can be several times too low. The layer's copies are spectators, and whatever the equation names is added to them. Every structure has that same count, which stay whole on the slab but are arranged anew, and its energy is taken against the layer alone, as its own search arranged it, which needn't be the lowest way. What is added can squeeze the spectators into the rest of a small cell, which can cost more than on a wide face at this coverage. Only a metal atom that is added, bare or in a complex, may bond to spectators, and not if one of its ligands is their like. Any other bond to one counts as another species, and so as another step. Whether such a layer would form, or last at a process's temperature, isn't tested here. Each reactant and product is at its lowest found, in a cell of its own with the whole layer. But IrCp(CO)2* was sought by landing the free molecule, so a lower form may lie behind a barrier. A path may pass through such a form, and the values still count from the given one.", "the_layer_alone_in_rev-vdW-DF2": {"copies_by_their_bonds": {"O to 3 Ir": 12}}, "search": "The learned potential PET-MAD began 64 scans, tried tops in 64 further arrangements of the spectators, and refined the lowest. Another search began from a low pose of IrCp(CO)2* that DFT had relaxed. DFT tried only the lowest few paths, and a lower one may exist. Moves between sites, of the spectators too, are taken to be faster than the step.", "known_errors": ["Against 15 barriers of small molecules on Ru, Rh, Ir and NiAl, derived from measurements (three are those of functionals that match molecular beams, one of them RPBE), the mean absolute error was 0.41 eV (46% of the mean size) in rev-vdW-DF2, 0.50 (55%) in r²SCAN+rVV10, 0.35 (39%) in optB88-vdW and 0.16 (18%) in RPBE. On average rev-vdW-DF2 put the 7 from the gas 0.56 eV (77%) too low, the 5 splittings on the surface 0.29 eV (31%) too low and the 3 recombinations 0.28 eV (22%) too high. In rev-vdW-DF2, 29 differences between them of over 0.2 eV (0.87 on average) were 58% off, and 86% had the right sign. So rev-vdW-DF2 missed our pass mark (0.2 eV and 25%, with differences under 50% off and 85% right in sign). RPBE met it. Trends between faces are barely tested. No measured case had a halogen, a precursor or a large ligand, or was on Mo or a silicide.", "In all 26 whole reactions that were checked against tabulated enthalpies (of metal halides, carbonyls and RuO₄), all four methods put the way from the gaseous precursor to the film too far uphill, by a mean 1.6 to 1.9 eV a molecule (47% to 57% of the mean size). Their spread doesn't show this error, and how it's shared among the steps is unknown.", "That check is of clean faces. Among spectators only two values were checked, water's binding among O on Ru and CO's barrier to burning among O on Rh (with 0.44 of a layer, against the measured 0.5), and the mean absolute error was 0.18 eV (20% of the mean size) in rev-vdW-DF2, 0.33 (37%) in r²SCAN+rVV10, 0.18 (21%) in optB88-vdW and 0.27 (30%) in RPBE. These are too few for a pass.", "A lower arrangement may exist. A fragment that is no step's reactant has seldom had such a start.", "Of 161 random states and tops on covered faces, a search twice as long from another seed found one lower by over 0.1 eV for 29 (18%), by 1.12 eV at most, and only a higher one for 25. It found one for 1 of the 2 that had none.", "In 14 random cases with no spin in the narrower cells, VASP's r²SCAN+rVV10 gave the saddles' heights over their two ends within 0.008 eV of this program's on average (1.0% of their mean size), and 0.04 eV at worst."], "outcome": "The top is a saddle that was converged on DFT's forces, with a negative curvature along its mode. DFT relaxations from its two sides gave the structures before and after it. Those could stop at 0.05 eV/Å, so either may be a shelf and no true minimum. It's the highest point of a path of several stages, not all of which DFT followed. The Ir–C distance is already 2.51 Å in the minimum before this saddle, which is past what counts as a bond. DFT also followed that first stretch, and its top lies 0.11 eV lower in rev-vdW-DF2, though that is no converged saddle.", "top_above_the_reactants_eV": {"covered": {"rev-vdW-DF2": 1.16, "r²SCAN+rVV10": 1.05, "optB88-vdW": 1.25, "RPBE": 1.66, "range": "0.61 eV, 48% of their mean size (0.20 eV without RPBE)"}, "clean": {"rev-vdW-DF2": 0.41, "r²SCAN+rVV10": 0.41, "optB88-vdW": 0.43, "RPBE": 0.43}}, "top_above_the_free_molecule_eV": {"covered": {"rev-vdW-DF2": -1.17, "r²SCAN+rVV10": -1.83, "optB88-vdW": -1.05, "RPBE": 1.4, "range": "3.23 eV, 237% of their mean size (0.78 eV without RPBE)", "signs": "differ, but only by RPBE's"}, "clean": {"rev-vdW-DF2": -3.15, "r²SCAN+rVV10": -3.68, "optB88-vdW": -3.02, "RPBE": -0.93}}, "rise_of_the_top_from_the_clean_face_eV": {"rev-vdW-DF2": 1.98, "r²SCAN+rVV10": 1.85, "optB88-vdW": 1.97, "RPBE": 2.33, "range": "0.48 eV, 24% of their mean size (0.13 eV without RPBE)", "signs": "agree"}, "entrance": "PET-MAD pressed the molecule through the layer onto the slab and lifted it off in several ways, and DFT relaxed only the highest point of the lowest one or two, with the height of its centre held and springs that keep its bonds from stretching far, which can raise it. A point whose layer then moved by over 0.8 Å is passed over, so the easiest way in may be lower. It lay 3.0 Å from the slab, and at -0.48 eV against the free molecule in rev-vdW-DF2. So no clear barrier over the gas was seen, but the potential may hide one further in.", "rates": {"about": "By transition-state theory, at kT/h over the highest in free energy of the top and the two sides, with no tunnelling, diffusion or count of equivalent paths. Where two fragments meet, a constant is per site, and is to be multiplied by both coverages. The adsorbate's atoms vibrate harmonically on a rigid slab, with imaginary modes and those under 50 cm⁻¹ raised to that, which understates the entropy of what is loosely bound. They leave out the layer's own vibrations and the entropy of its arrangements. The products apart have no energy here, so no rise to them is counted.", "°C": [200, 300, 400], "forward": {"rev-vdW-DF2_zero_point_change_to_the_top_eV": -0.03, "rev-vdW-DF2_prefactor_over_the_top_at_300_°C_per_s": "5.9e+12", "log10_rate_constant_per_s": {"rev-vdW-DF2": [0.7, 2.8, 4.3], "r²SCAN+rVV10": [1.9, 3.8, 5.2], "optB88-vdW": [-0.2, 2.1, 3.7], "RPBE": [-4.6, -1.5, 0.6], "range": [6.5, 5.3, 4.6], "range_without_RPBE": [2.1, 1.7, 1.5]}}, "from_the_gas": {"about": "Of an ideal gas that is trapped at every collision, and then either leaves or takes this step, on 15 sites a nm². It assumes a free way to where the path begins, which may be a ready hole in the layer, so the real chance may be orders of magnitude lower.", "collisions_per_site_and_s_at_10_Pa": [4600.0, 4100.0, 3800.0], "log10_chance_per_collision_if_the_way_in_is_free": {"rev-vdW-DF2": [0.0, 0.0, 0.0], "r²SCAN+rVV10": [0.0, 0.0, 0.0], "optB88-vdW": [0.0, 0.0, 0.0], "RPBE": [-21.3, -18.6, -16.7], "range": [21.3, 18.6, 16.7], "range_without_RPBE": [0.0, 0.0, 0.0]}}}, "in_rev-vdW-DF2": {"apart": {"IrCp(CO)2*": "Ir to 3 Ir; C to 1 Ir (×2)"}, "along_the_path": {"before": {"eV_against_the_top_on_the_structures_mesh": -0.11, "parting_Ir1–C2_Å": 2.51, "bonded": "Ir to 3 Ir; C to 1 Ir (×5)"}, "top": {"eV_against_the_top_on_the_structures_mesh": 0.0, "parting_Ir1–C2_Å": 2.88, "bonded": "Ir to 3 Ir; C to 1 Ir (×5)"}, "after": {"eV_against_the_top_on_the_structures_mesh": -0.3, "parting_Ir1–C2_Å": 3.27, "bonded": "Ir to 3 Ir; C to 1 Ir (×5)"}}, "at_the_top": {"bonds_to_the_slab_Å": {"Ir1–Ir(s)": [2.65, 2.66, 2.67], "C2–Ir(s)": [2.2], "C4–Ir(s)": [2.48], "C6–Ir(s)": [2.16], "C8–Ir(s)": [2.22], "C10–Ir(s)": [2.24]}, "own_bonds_Å": {"C2–C4": 1.43, "C4–C6": 1.46, "C6–C8": 1.48, "C2–C10": 1.5, "C8–C10": 1.42, "Ir1–C12": 1.88, "C12–O13": 1.15, "Ir1–C14": 1.88, "C14–O15": 1.16}, "bader_charge_e": 0.27, "bader_charges_e": {"Ir1": 0.4, "C2": -0.1, "C4": -0.06, "C6": -0.07, "C8": -0.08, "C10": -0.07, "C12": 0.98, "O13": -1.08, "C14": 0.94, "O15": -1.09}, "work_function_eV": {"the_layer_alone": 6.26, "with_it": 5.55}, "wavenumbers_cm-1": "102i 42 51 63 69 80 93 139 175 210 287 335 369 415 421 465 474 488 512 563 605 758 773 799 840 877 901 935 955 979 986 1039 1067 1222 1277 1288 1344 1377 1983 2030 2889 3081 3113 3130 3133", "to_the_nearest_spectators_Å": ["H9–O(l) 2.17", "C6–O(l) 2.54", "H5–O(l) 2.58"], "structure_Å": "Ir1 0.00 0.00 2.06; C2 -2.16 -1.90 2.14; H3 -1.95 -0.95 2.67; C4 -3.47 -2.47 2.20; H5 -4.37 -1.94 2.51; C6 -3.36 -3.92 2.13; H7 -4.08 -4.56 2.65; C8 -1.92 -4.25 2.14; H9 -1.53 -5.20 2.50; C10 -1.19 -3.03 2.13; H11 -0.16 -2.94 2.48; C12 -0.37 1.47 3.17; O13 -0.58 2.39 3.83; C14 1.25 -0.79 3.21; O15 2.06 -1.25 3.90; Ir(s) 0.09 -1.50 -0.15; Ir(s) -1.34 0.83 -0.08; Ir(s) 1.39 0.78 -0.05; Ir(s) -2.68 -1.54 0.03; Ir(s) -3.97 -3.89 0.06; Ir(s) -1.29 -3.85 0.05; O(l) -1.32 -6.97 1.25; O(l) -5.55 -4.71 1.10; O(l) -5.39 0.06 1.23"}}, "notes": ["IrCp(CO)2* is bound differently on the clean face (Ir to 3 Ir; C to 1 Ir (×5)), so the two faces' values are of unlike states."], "doubts": ["Some of these results are doubtful; see the notes after them."], "notes_on_the_results": {"doubts": ["IrCp(CO)2* on the clean face has a ring that lies on the slab, and holds its Ir by only one carbon, so it's well on the way to splitting."]}, "run_times": ["a search for a fragment's layers with the learned potential PET-MAD (179 atoms): 2,130 s on 16 vCPUs (AMD EPYC).", "anneals by molecular dynamics, and relaxations with a learned potential, and not DFT (162 atoms): 146 s on one shared H100.", "relaxations with a learned potential, and not DFT (162 atoms): 1 s on one shared H100.", "rev-vdW-DF2 relaxation of a slab in our DFT code, 4 runs (162 atoms): 179 to 242 s each on 16 vCPUs (AMD EPYC).", "a run of our DFT code that needed more memory, 3 runs (162 to 177 atoms): 199 to 277 s each on 16 vCPUs (AMD EPYC).", "rev-vdW-DF2 single point on a slab in our DFT code, with a search for lower electronic states, 3 runs (162 to 177 atoms): 723 to 805 s each on 32 vCPUs (AMD EPYC, Intel Xeon).", "a search for a fragment's poses with the learned potential PET-MAD (165 atoms): 2,507 s on 16 vCPUs (AMD EPYC).", "a search for a step's saddles with the learned potential PET-MAD, 3 runs (165 to 177 atoms): 1,929 to 8,987 s each on 16 vCPUs (AMD EPYC).", "a search for a fragment's poses among spectators with the learned potential PET-MAD (177 atoms): 2,123 s on 16 vCPUs (Intel Xeon).", "rev-vdW-DF2 search for a saddle and its ends in our DFT code, with the learned potential PET-MAD choosing the steps, 3 runs (177 atoms): 2,095 to 12,116 s each on 16 vCPUs (AMD EPYC, Intel Xeon).", "r²SCAN+rVV10 single point on a slab in our DFT code, with a search for lower electronic states, 2 runs (162 to 177 atoms): 968 to 1,280 s each on 16 vCPUs (AMD EPYC, Intel Xeon).", "optB88-vdW single point on a slab in our DFT code, with a search for lower electronic states, 2 runs (162 to 177 atoms): 267 to 462 s each on 16 vCPUs (AMD EPYC, Intel Xeon).", "RPBE single point on a slab in our DFT code, with a search for lower electronic states, 2 runs (162 to 177 atoms): 201 to 396 s each on 16 vCPUs (AMD EPYC, Intel Xeon).", "rev-vdW-DF2 single point on a slab in our DFT code, with a search for lower electronic states (162 atoms): 91 s on 16 vCPUs (AMD EPYC).", "rev-vdW-DF2 force constants of an adsorbate by finite differences in our DFT code, 3 runs (177 atoms): 2,095 to 4,683 s each on 16 vCPUs (AMD EPYC, Intel Xeon)."]}